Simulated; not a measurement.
{"formula": "Rb2TcBr5F", "space_group": "I4mm", "property": "refractive index and optical absorption", "method": {"name": "r²SCAN+rVV10 by independent particles, moved to HSE06's gap, without excitons, local fields, phonons or spin–orbit coupling", "program": "dft", "known_error": "We have no test on magnets, and in our tests on 54 other crystals with direct gaps over 1.2 eV, it missed the refractive index measured below the gap by 3% on average."}, "notes": ["In a magnet one shift for all transitions is crude, and those within an ion's own shell, which colour many such crystals, are missing.", "The onsets share the error of HSE06's gap. In our one test on a magnet of a 4d or 5d metal HSE06's gap was about 2 eV wider than the measured one, and in 44 magnetic insulators of 3d metals it missed by 0.7 eV on average.", "The remaining notes are on the crystal's structure and ground state.", "Without a U, the gap in r²SCAN+rVV10 of a compound with moments on an open d shell can be several times too narrow.", "r²SCAN+rVV10 can choose the wrong magnetic order, or give one to a crystal that really has none."], "caution": "Some of these results are doubtful; see the notes after them.", "structure": {"cell": {"a": 7.345, "c": 10.057}, "sites": [["Rb", "4b", 0, 0.5, 0], ["Tc", "2a", 0, 0, 0.25], ["Br", "2a", 0, 0, 0.0018], ["Br", "8c", 0.2427, 0.2427, 0.2512], ["F", "2a", 0, 0, 0.4424]], "relaxed_in": "r²SCAN+rVV10", "starting_structure": "a calculated one from the Alexandria database"}, "values": {"refractive_index_at_long_wavelengths": 1.93, "electronic_permittivity": 3.74, "refractive_index_at_589_nm": 2.03, "refractive_index_at_589_nm_by_polarisation": {"across c": 2.08, "along c": 1.92}, "birefringence_at_long_wavelengths": 0.126, "birefringence_at_589_nm": 0.166, "abbe_number": 11, "onset_of_direct_absorption_at_1_per_μm_eV": 3.16, "onset_above_band_gap_eV": 0.3, "onset_of_direct_absorption_at_10_per_μm_eV": 3.24, "direct_absorption_at_589_nm_per_μm": 0, "efficiency_of_an_ideal_solar_cell_0.5_μm_thick_by_direct_absorption_percent": 3.0}, "ground_state": {"method": "r²SCAN+rVV10", "program": "dft", "energy_above_hull_meV_per_atom": 39, "magnetic_order": "antiferromagnetic"}, "notes_on_the_results": {"notes": ["Every transition is moved up by 1.01 eV, which makes the least direct gap 2.94 eV, as in HSE06. The band gap in HSE06 is 2.86 eV, and without phonons nothing is absorbed between the two.", "The transition across r²SCAN+rVV10's least direct gap is forbidden or nearly so: its Kane energy 2|p|²/m is under 0.01 eV. The first transition at that point whose mean Kane energy is 1 eV or more lies 1.86 eV higher.", "Some polarisation reaches 1 per μm at 3.14 eV, and at 3.24 eV all of them do, a spread of 0.11 eV. By axis, it is first reached at 3.14 eV across c and 3.24 eV along c.", "Up to 10 eV, the mean ε₂, smoothed by 0.1 eV, has 6 peaks, of which the lowest in energy and the most prominent are 2.6 at 3.7 eV, 3.3 at 5.3 eV, 2.6 at 6.3 eV and 2.6 at 6.9 eV.", "Sunlight (AM1.5G) offers 2.6 mA/cm² above the band gap of 2.86 eV, of which a film 500 nm thick on a mirror, with no reflection at its front, absorbs 1.3 by direct transitions. With only the radiative loss of a perfect absorber with that gap, a film's efficiency would be 3.0%.", "The order of its spins splits polarisations that the given structure makes alike, so the spread of the onsets is unsure, and the birefringence may owe something to that order."]}, "run_times": {"this_property": ["HSE06 single point with band energies (18 atoms, 16 k-points, bands at 4 k-points, spin-polarised): 76 s on 16 vCPUs (Intel Xeon).", "r²SCAN+rVV10 single point with independent-particle optics (18 atoms, 72 k-points, 36-point k-mesh for the optics, 180 bands, k·p interpolation between the k-points, spin-polarised): 88 s on 16 vCPUs (Intel Xeon).", "r²SCAN+rVV10 single point with independent-particle optics (18 atoms, 72 k-points, 1 k-point for the optics, 44 empty bands, spin-polarised): 62 s on 16 vCPUs (Intel Xeon).", "Together these used 60 vCPU-minutes."]}}